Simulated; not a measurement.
{"formula": "TiBe", "space_group": "Pm-3m", "property": "relaxed structure and formation energy", "method": {"name": "r²SCAN", "program": "dft", "known_error": "On alloys and other crystals with few anions or none in our tests, it missed measured formation enthalpies by 0.05 eV per atom and volumes by 1.5% on average. Its competing phases and elements may have used one too. Put on one zero, their energies agreed within 0.13 meV per atom in nine of ten, but about one magnetic run in fifty ended in another state."}, "notes": ["A learned potential took the relaxation's first steps, and DFT finished it. No distortion of lower symmetry was looked for, except any that an order of spins or orbitals brings, so the crystal may be unstable against one.", "The hull is built from a list of measured and predicted phases of these elements, in the same method. Most of those were relaxed by a learned potential and then loosely by DFT, which in a few left the potential's cell as it was.", "In our tests the cohesive energies of 22 transition metals missed by 0.4 eV per atom on average, and a compound carries its elements' errors in proportion.", "The states at the Fermi level are averaged over about 0.1 eV.", "The formation energy is relative to ω-Ti (lower in r²SCAN than its usual form) and hcp Be."], "structure": {"cell": {"a": 2.928}, "sites": [["Ti", "1a", 0, 0, 0], ["Be", "1b", 0.5, 0.5, 0.5]], "relaxed_in": "r²SCAN", "before_relaxation": {"source": "a calculated one from the Materials Project", "space_group": "Pm-3m", "cell": {"a": 2.929}, "sites": [["Ti", "1a", 0, 0, 0], ["Be", "1b", 0.5, 0.5, 0.5]]}}, "values": {"formation_energy_eV_per_atom": -0.161, "energy_above_hull_meV_per_atom": 27, "cohesive_energy_eV_per_atom": 4.4, "band_gap_eV": 0.0, "states_at_fermi_level_per_eV_per_atom": 0.24, "unenhanced_sommerfeld_coefficient_mJ_per_K2_per_mol_of_atoms": 0.56, "density_g_per_cm3": 3.76, "volume_Å3_per_atom": 12.55, "magnetic_order": "none", "dimensions_of_bonding": 3, "is_polar": false, "nearest_neighbours_Å": {"Ti–Be": 2.54}, "neighbours": {"Ti": "8 Be at 2.54 Å and 6 Ti at 2.93 Å", "Be": "8 Ti at 2.54 Å [cube]"}, "shortest_distances_of_other_pairs_Å": {"Be–Be": 2.93}, "lowest_mixture_of_other_formulas": [{"formula": "TiBe2", "space_group": "Fd-3m", "share_of_atoms": 0.75, "formation_energy_eV_per_atom": -0.251, "structure_is_from": "the Materials Project"}, {"formula": "Ti", "share_of_atoms": 0.25}], "energy_above_that_mixture_meV_per_atom": 27}, "notes_on_the_results": {"notes": ["Learned potentials relaxed some other structures of this formula and put them higher, and DFT didn't calculate them. The nearest is in space group Cmcm, and is estimated to lie about 70 meV per atom higher.", "The relaxed crystal is itself among the listed phases, one from the Materials Project, and the Materials Project or the COD lists a sample in its space group.", "No lower state came from starting with parallel or opposed spins.", "It has no gap, as the valence and conduction bands overlap, by at least 0.65 eV."]}, "run_times": {"relaxation_and_ground_state": ["r²SCAN single point, 8 runs: from 3 s (4 atoms, 10×10×10 k-mesh, spin-polarised, light settings) to 6 s (2 atoms, 2,000 k-points, spin-polarised, light settings) on 4 vCPUs, summing to 35 s.", "r²SCAN relaxation, 2 runs (2 atoms): 5 s (8,788 k-points, 2 steps) and 7 s (3,456 k-points, 4 steps) on 4 vCPUs (Intel Xeon).", "r²SCAN single point with band energies, 4 runs (2 atoms, 13×13×13 k-mesh): from 3 s (bands at 14 k-points) to 7 s (bands at 893 k-points) on 4 vCPUs (Intel Xeon), summing to 19 s.", "Together these used 4.4 vCPU-minutes."]}}